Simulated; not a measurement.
{"formula": "BaAg2Hg2O4", "space_group": "P4/nbm", "property": "relaxed structure and formation energy", "method": {"name": "r²SCAN", "program": "dft", "known_error": "On oxides and halides in our tests, it missed measured formation enthalpies by 0.07 eV per atom and volumes by 1% on average. Its competing phases and elements may have used any of our builds. Put on one zero, their energies agreed within 0.13 meV per atom in nine of ten, but about one magnetic run in fifty ended in another state."}, "notes": ["A learned potential took the relaxation's first steps, and DFT finished it. No distortion of lower symmetry was looked for, except any that an order of spins or orbitals brings, so the crystal may be unstable against one.", "The values with spin–orbit coupling rest on a further run, with no atom moved. All the others leave it out.", "The hull is built from a list of measured and predicted phases of these elements, in the same method. Most of those were relaxed by a learned potential and then loosely by DFT, which in a few left the potential's cell as it was.", "In our tests the cohesive energies of 22 transition metals missed by 0.4 eV per atom on average, and a compound carries its elements' errors in proportion.", "Our list of phases has no other structure of this formula, so none was compared.", "r²SCAN puts Cu's and Ag's filled d levels too high, so such a compound's gap is typically 0.8 to 1.5 eV too narrow, and can close."], "values": {"formation_energy_eV_per_atom": -0.95, "energy_above_hull_meV_per_atom": 0, "cohesive_energy_eV_per_atom": 3.18, "band_gap_eV": 1.47, "gap_is_direct": false, "least_direct_gap_eV": 1.85, "density_g_per_cm3": 8.24, "volume_Å3_per_atom": 18.33, "magnetic_order": "none", "formation_energy_with_spin_orbit_eV_per_atom": -0.959, "band_gap_with_spin_orbit_eV": 1.39, "least_direct_gap_with_spin_orbit_eV": 1.76, "dimensions_of_bonding": 3, "is_polar": false, "nearest_neighbours_Å": {"Hg–O": 2.01, "Ag–O": 2.09, "Ba–O": 2.87}, "neighbours": {"Ag": "2 O at 2.09 Å (180° apart)", "Ba": "8 O at 2.87 Å", "Hg": "4 O (2 at 2.01 and 2 at 2.82 Å, the nearest two 176° apart) [HgO₄, flat, with angles of 90, 176 and 177°]", "O": "2 Hg at 2.01 and 2.82 Å, 1 Ag at 2.09 Å and 2 Ba at 2.87 Å"}, "shortest_distances_of_other_pairs_Å": {"Ag–Hg": 3.12, "Hg–Hg": 3.13, "Ag–Ag": 3.41, "Ba–Hg": 3.75}, "lowest_mixture_of_other_formulas": [{"formula": "Ag2HgO2", "space_group": "P4_32_12", "share_of_atoms": 0.556, "formation_energy_eV_per_atom": -0.269, "structure_is_from": "the Materials Project"}, {"formula": "BaHgO2", "space_group": "R-3m", "share_of_atoms": 0.444, "formation_energy_eV_per_atom": -1.778, "structure_is_from": "the Materials Project"}], "energy_above_that_mixture_meV_per_atom": -11}, "measured": ["Measured at an unlisted temperature: a = 6.786 Å and c = 7.080 Å (Monatshefte für Chemie 122, 915, 1991; COD 2002859). The relaxed volume is 1.2% larger. In the measured cell, the relaxed fractional coordinates put every atom within 0.08 Å of its measured place. One Ag atom's 2 nearest O in the measured crystal lie at a mean of 2.16 Å, and in the relaxed one the same atoms lie at a mean of 2.09 Å. Either the calculation or the measurement may be at fault, since published coordinates are often much less sure than the cell.", "Measured: volume 18.11 Å³/atom (diffraction)."], "structure": {"origin_choice": 2, "cell": {"a": 6.821, "c": 7.091}, "sites": [["Ag", "4e", 0, 0, 0], ["Ba", "2b", 0.25, 0.25, 0.5], ["Hg", "4h", 0.75, 0.25, 0.2795], ["O", "8m", 0.0419, 0.9581, 0.2887]], "relaxed_in": "r²SCAN", "before_relaxation": {"source": "a measured one from the Crystallography Open Database", "space_group": "P4/nbm", "origin_choice": 2, "cell": {"a": 6.786, "c": 7.08}, "sites": [["Ag", "4e", 0, 0, 0], ["Ba", "2b", 0.25, 0.25, 0.5], ["Hg", "4h", 0.75, 0.25, 0.2794], ["O", "8m", 0.045, 0.955, 0.299]]}}, "notes_on_the_results": {"notes": ["Through its 8 O, Ba shares edges with 4 Ba and 8 Hg. Through its 4 O, Hg shares edges with 4 Ba, and corners with 4 Hg (Hg–O–Hg 177°). That count leaves out Ag.", "The formation energy is relative to fcc Ag, bcc Ba, solid Hg and O₂ molecules.", "The relaxed crystal is itself among the listed phases, one from the Materials Project, and the Materials Project or the COD lists a sample in its space group.", "No moments survive from a start with parallel spins.", "The band gap is indirect, from Z to Γ. The least direct gap lies at Γ."]}, "run_times": {"relaxation_and_ground_state": ["r²SCAN single point, 3 runs (18 atoms): from 11 s (3×3×3 k-mesh) to 26 s (128 k-points) on 4 vCPUs (AMD EPYC), summing to 60 s.", "r²SCAN relaxation (18 atoms, 36 k-points, 5 steps): 26 s on 4 vCPUs (AMD EPYC).", "r²SCAN single point with band energies (18 atoms, 36 k-points, bands at 42 k-points): 16 s on 16 vCPUs (AMD EPYC).", "r²SCAN single point with band energies (18 atoms, 36 k-points, bands at 15 k-points): 20 s on 4 vCPUs (AMD EPYC).", "r²SCAN+SOC single point with band energies (18 atoms, 3×3×3 k-mesh, bands at 11 k-points): 16 s on 16 vCPUs (AMD EPYC).", "Together these used 16 vCPU-minutes."]}}